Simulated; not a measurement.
{"formula": "C16H13NO3S", "space_group": "P-1", "property": "Bader charges", "method": {"name": "r²SCAN+rVV10, with Bader's analysis of the density", "program": "our DFT code", "known_error": "In our tests on over 100 crystals, our DFT code's and VASP's mean charges of an element differed by 0.01 e in the median, and by about 0.3 e at most, in perchlorates, where our DFT code's match a calculation with all the electrons."}, "notes": ["Sites are numbered by element in the order of the structure's list, and are given only where an element's atoms differ by 0.05 e or more.", "A Bader charge is not an oxidation state: in a salt it's usually smaller, and in an alloy it also counts how the atoms share the space.", "Our own script averages the atoms' charges, and gives any maximum of the density on a bond between two like atoms of a non-metal or metalloid to those atoms.", "The remaining notes are on the crystal's structure and ground state.", "In a crystal of molecules, the gap in r²SCAN+rVV10 was typically 35 to 45% narrower than by G₀W₀ in our tests."], "structure": {"cell": {"a": 8.799, "b": 9.172, "c": 9.241, "alpha": 67.02, "beta": 78.45, "gamma": 73.86}, "sites": [["C", "2i", 0.0433, 0.4392, 0.2014], ["C", "2i", 0.0445, 0.6692, 0.2837], ["C", "2i", 0.1038, 0.2834, 0.1999], ["C", "2i", 0.1179, 0.5049, 0.2739], ["C", "2i", 0.187, 0.9676, 0.6604], ["C", "2i", 0.2179, 0.9197, 0.8181], ["C", "2i", 0.2236, 0.8552, 0.5882], ["C", "2i", 0.2418, 0.1919, 0.2721], ["C", "2i", 0.2601, 0.4135, 0.3387], ["C", "2i", 0.2786, 0.7596, 0.9021], ["C", "2i", 0.288, 0.6887, 0.669], ["C", "2i", 0.3118, 0.6414, 0.831], ["C", "2i", 0.3223, 0.2561, 0.34], ["C", "2i", 0.367, 0.4743, 0.914], ["C", "2i", 0.3733, 0.4271, 0.6761], ["C", "2i", 0.3977, 0.3666, 0.8371], ["H", "2i", 0.0444, 0.7643, 0.1665], ["H", "2i", 0.0648, 0.4889, 0.853], ["H", "2i", 0.0795, 0.3255, 0.6655], ["H", "2i", 0.0448, 0.232, 0.1452], ["H", "2i", 0.1084, 0.6965, 0.3562], ["H", "2i", 0.1332, 0.0923, 0.5957], ["H", "2i", 0.1933, 1.0096, 0.8733], ["H", "2i", 0.3013, 0.7223, 0.0239], ["H", "2i", 0.32, 0.4672, 0.3902], ["H", "2i", 0.3832, 0.4338, 0.038], ["H", "2i", 0.4001, 0.3422, 0.6145], ["H", "2i", 0.4297, 0.1829, 0.3949], ["H", "2i", 0.44, 0.2373, 0.8966], ["O", "2i", 0.1873, 0.9, 0.4343], ["O", "2i", 0.2657, 0.9676, 0.1561], ["O", "2i", 0.4652, 0.9277, 0.3335], ["N", "2i", 0.3198, 0.5814, 0.5936], ["S", "2i", 0.3066, 0.9884, 0.288]], "relaxed_in": "r²SCAN+rVV10", "starting_structure": "a measured one from the Crystallography Open Database"}, "values": {"mean_charges_e": {"C": 0.07, "H": 0.08, "O": -1.32, "N": -1.28, "S": 3.21}, "charges_of_unlike_sites_e": {"C1": -0.02, "C2": -0.03, "C3": -0.02, "C4": -0.01, "C5": 0.01, "C6": -0.01, "C7": 0.43, "C8": -0.22, "C9": -0.04, "C10": -0.04, "C11": 0.54, "C12": -0.02, "C13": -0.03, "C14": -0.05, "C15": 0.6, "C16": -0.04, "H1": 0.03, "H2": 0.06, "H3": 0.03, "H4": 0.09, "H5": 0.07, "H6": 0.09, "H7": 0.08, "H8": 0.07, "H9": 0.09, "H10": 0.08, "H11": 0.09, "H12": 0.11, "H13": 0.09, "O1": -1.23, "O2": -1.37, "O3": -1.37}, "mean_basin_volumes_Å3": {"C": 10.4, "H": 6.2, "O": 17.3, "N": 15.7, "S": 5.8}}, "ground_state": {"method": "r²SCAN+rVV10", "program": "our DFT code", "energy_above_hull_meV_per_atom": 230, "magnetic_order": "none"}, "notes_on_the_results": {"notes": ["The basins leave out 2% of the cell, where the density is under 0.001 electrons per bohr³."]}, "run_times": {"this_property": ["Our DFT code, r²SCAN+rVV10 single point with Bader charges (68 atoms, 64 k-points): 45 s on 16 vCPUs (AMD EPYC)."]}}